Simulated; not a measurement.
{"material": "amorphous SiO₂/largely crystalline HfO₂ with an oxide layer of 75% Nb and 25% Th", "family": "dipole layers between amorphous silica and largely crystalline hafnia", "design": {"dopant": "Nb", "codopant": "Th", "share": 25}, "added_cations_1e14_per_cm2": {"Nb": 5.44, "Th": 1.81}, "method": "Learned potentials made this structure. NEP89 quenched the two films, and PET-MAD relaxed them, and then, with every mass set to 25 u, melted the middle of the stack at 5000 K, held it at 3200 K for 4.5 ps, cooled it to 1400 K in 9 ps and then to 100 K, and relaxed it. r²SCAN at 500 eV (PAW, Γ point, dipole correction) then relaxed it for up to 12 steps, towards 0.12 eV/Å. Atoms tagged 0 stayed where the potentials put them, and those tagged 2 moved as one body. The undoped stacks' and crystalline oxides' values were calculated beforehand in the DFT code, with the same PAW files. A threshold shift is the vacuum step of a blank, which is the same stack with a layer of HfO₂, less this stack's.", "check_against_measurements": "This method missed its check: for six elements, differences between mean shifts were 0.32 V off, where 0.25 was allowed and predicting no change gives 0.44. That supports a large change's direction, and not its size. The other quantities are unchecked. No measured shift was compared for Nb. No measured shift was compared for Th.", "limits": "There is no silicon channel, gate metal or fixed charge, and the layer was put at the interface by hand. The potentials have no explicit long-range electrostatics. PET-MAD's energies favour large dipoles more than r²SCAN's do, so it probably exaggerates differences between layers. The slab's free faces can set its gap. The melt's height is fixed by an assumed volume for each oxide, which the added thickness mostly repeats.", "note": "This is one small glass. Its step scatters from glass to glass by 0.6 to 1.2 V, depending on the layer, so only the mean of many is a prediction. A state's shares are as the DFT code divides it among the atoms, and another division would give other shares.", "zero_of_the_shifts": "The blank only adds HfO₂ to HfO₂, which should shift nothing, yet its vacuum step lies 0.26 ± 0.05 V from that of the stack with no layer, for an unknown cause. So the zero of these shifts is unsure by about that much, and those from the blank were mostly more negative than the measured ones. This layer's mean shift is negative from the blank and positive from the stack with no layer, so the calculation doesn't show which way it moves a threshold.", "threshold_shift_of_all_cells_V": {"mean": -0.131, "standard_error": 0.058, "cells": 126, "mean_from_the_stack_with_no_layer": 0.15}, "r2SCAN": {"vacuum_step_hafnia_less_silica_eV": -1.226, "slab_gap_eV": 3.265, "highest_filled_state_shares": {"O": 0.96, "Si": 0.0, "Hf": 0.04, "Nb": 0.0, "Th": 0.0}, "lowest_empty_state_shares": {"O": 0.31, "Si": 0.01, "Hf": 0.03, "Nb": 0.65, "Th": 0.0}, "threshold_shift_V": -0.344, "largest_force_left_eV_per_angstrom": 0.312, "dopants": {"Nb": {"effective_coordination_number": 4.87, "oxygen_bond_angstrom": 1.932, "share_of_its_oxygens_on_Si": 0.19, "share_of_its_oxygens_on_Hf": 0.63}, "Th": {"effective_coordination_number": 4.77, "oxygen_bond_angstrom": 2.287, "share_of_its_oxygens_on_Si": 0.2, "share_of_its_oxygens_on_Hf": 0.7}}, "Si_O_Si_bridges": 44, "oxygens_on_one_Si": 8, "O_O_bonds": 0}, "structure_from_the_learned_potentials": {"cell_angstrom": [10.5, 10.5, 30.0], "elements": "O Si Si O O Si Si O O Si O O O O O O Si Si O O O O O Si O O O O O Si O O Si Si Si O O O O O Si O Si O O Si O Si O O O O O O Si Si Si O Si O Si O O O O O Si Si Si O O O O O O O Hf O O Hf Hf O Hf O Hf O O Hf O O O Hf O O Hf O Hf O O Hf O O O O Hf O O O Hf Hf O O O Hf O Hf O Hf O O O Hf O Hf O Hf O O O Hf O O Hf O O Hf O Hf O O O Hf O O O O O O O O O O O O O Nb Th O O Nb O Nb O Th Nb O Nb O O Nb O", "tags": "011101101001001000001100111100000101100011010011010001100011010011011000122121121211212112122221111211222212211222212111211221121211122122112122111111111111111111111111111", "positions_angstrom": [[3.617, 1.126, 7.546], [0.536, 0.475, 11.456], [8.463, 1.095, 12.162], [8.272, 1.189, 10.523], [2.63, 7.328, 5.72], [6.727, 4.796, 11.127], [3.364, 1.355, 11.664], [6.095, 4.151, 5.957], [6.156, 8.669, 12.774], [1.507, 3.139, 6.343], [9.418, 0.23, 6.174], [1.894, 8.188, 10.153], [2.141, 4.634, 6.104], [0.182, 6.115, 6.166], [6.142, 3.399, 10.428], [10.441, 2.784, 6.01], [6.279, 2.517, 6.147], [1.749, 6.162, 6.496], [7.219, 9.412, 7.025], [8.988, 1.961, 8.097], [4.651, 0.377, 11.887], [10.064, 1.311, 12.443], [2.459, 2.173, 5.446], [8.832, 9.543, 7.126], [3.543, 5.103, 13.677], [4.374, 8.378, 11.094], [8.104, 7.772, 11.007], [1.467, 7.863, 12.815], [9.32, 8.074, 6.73], [2.61, 7.685, 8.815], [4.846, 8.746, 6.487], [6.202, 2.205, 7.746], [6.778, 5.261, 6.947], [7.741, 8.517, 12.444], [9.443, 6.507, 7.102], [0.316, 1.087, 9.96], [7.671, 2.132, 13.098], [1.699, 2.822, 7.938], [9.465, 6.393, 8.733], [7.808, 2.2, 5.695], [0.827, 8.022, 11.335], [5.835, 6.128, 10.77], [3.26, 8.761, 6.263], [10.422, 6.722, 11.096], [5.09, 1.649, 5.43], [9.194, 1.832, 6.472], [3.11, 1.713, 10.102], [4.748, 9.31, 12.352], [9.324, 9.931, 8.625], [8.252, 5.148, 10.644], [3.969, 6.852, 9.129], [2.619, 8.9, 7.741], [6.53, 4.688, 8.447], [0.034, 9.429, 11.404], [3.007, 3.592, 13.902], [3.077, 2.262, 8.574], [6.088, 8.315, 7.393], [6.265, 6.781, 6.902], [9.012, 6.533, 10.324], [2.034, 0.483, 12.031], [3.602, 1.123, 5.916], [3.445, 2.619, 12.665], [8.343, 5.433, 6.603], [1.749, 6.509, 8.103], [8.16, 10.068, 12.537], [8.349, 7.718, 13.706], [5.746, 3.326, 8.824], [9.325, 0.929, 9.302], [5.149, 7.396, 10.071], [5.972, 8.356, 9.026], [3.092, 10.142, 5.413], [4.138, 3.494, 8.674], [9.274, 2.648, 20.721], [0.269, 7.816, 22.564], [0.318, 9.568, 24.518], [1.453, 9.561, 20.859], [1.684, 9.566, 23.043], [4.07, 3.979, 19.197], [3.987, 0.871, 19.126], [6.932, 2.559, 23.062], [0.26, 7.692, 20.348], [5.521, 0.814, 22.573], [1.33, 7.199, 17.067], [7.66, 9.045, 16.682], [9.524, 4.31, 24.154], [4.654, 0.196, 16.38], [8.376, 9.564, 24.584], [0.065, 4.231, 20.438], [8.193, 6.184, 16.626], [8.044, 4.309, 22.775], [7.275, 7.84, 19.008], [6.932, 6.06, 23.062], [3.119, 9.564, 24.578], [8.378, 6.063, 24.584], [1.683, 2.565, 23.041], [1.248, 0.641, 18.793], [5.626, 7.882, 20.395], [5.53, 7.618, 15.758], [2.037, 9.291, 17.299], [6.936, 9.561, 23.057], [9.708, 10.21, 17.096], [6.42, 2.541, 20.674], [5.562, 2.559, 24.534], [5.517, 4.309, 22.575], [1.682, 6.066, 23.043], [2.798, 7.816, 22.759], [9.524, 9.348, 20.08], [8.047, 7.811, 22.77], [9.522, 7.812, 24.153], [8.362, 6.078, 18.611], [6.708, 6.164, 21.007], [5.518, 7.805, 22.575], [8.377, 2.559, 24.587], [9.524, 0.813, 24.152], [5.563, 6.058, 24.534], [2.805, 9.625, 19.277], [0.267, 4.315, 22.562], [5.556, 4.564, 20.473], [6.553, 10.344, 18.634], [6.835, 4.684, 18.95], [0.32, 2.565, 24.519], [0.028, 0.963, 20.448], [1.523, 5.922, 20.931], [4.265, 4.313, 24.156], [5.562, 9.562, 24.525], [5.598, 9.124, 17.037], [8.828, 0.961, 19.051], [2.801, 0.814, 22.757], [9.311, 4.191, 18.659], [4.266, 7.812, 24.156], [4.234, 9.472, 20.803], [4.273, 6.225, 20.429], [5.51, 0.529, 20.444], [2.797, 4.318, 22.76], [0.318, 6.063, 24.52], [7.909, 2.824, 19.072], [0.272, 0.819, 22.562], [4.267, 0.812, 24.154], [0.568, 5.326, 16.39], [0.895, 2.227, 16.489], [8.049, 0.812, 22.767], [8.765, 7.723, 15.612], [3.12, 2.565, 24.57], [3.12, 6.066, 24.575], [1.382, 3.526, 14.097], [6.796, 4.633, 12.727], [3.719, 9.171, 13.605], [1.29, 2.511, 20.935], [9.505, 6.106, 20.4], [6.363, 4.215, 15.354], [6.526, 2.315, 17.726], [8.91, 2.861, 15.604], [9.991, 7.513, 18.201], [6.779, 9.55, 20.996], [4.533, 8.426, 18.575], [0.861, 0.38, 16.843], [4.499, 2.191, 17.251], [1.398, 10.388, 14.992], [0.244, 8.002, 15.494], [2.044, 8.731, 14.362], [1.413, 4.359, 18.946], [2.809, 5.497, 19.284], [3.681, 3.256, 15.379], [4.597, 5.74, 15.488], [0.063, 3.832, 15.438], [3.09, 5.946, 17.464], [8.347, 9.627, 18.548], [9.333, 4.795, 14.169], [1.929, 7.529, 19.112], [7.752, 3.74, 14.221], [2.706, 7.389, 15.45]]}, "structure_after_r2SCAN": {"cell_angstrom": [10.5, 10.5, 30.0], "elements": "O Si Si O O Si Si O O Si O O O O O O Si Si O O O O O Si O O O O O Si O O Si Si Si O O O O O Si O Si O O Si O Si O O O O O O Si Si Si O Si O Si O O O O O Si Si Si O O O O O O O Hf O O Hf Hf O Hf O Hf O O Hf O O O Hf O O Hf O Hf O O Hf O O O O Hf O O O Hf Hf O O O Hf O Hf O Hf O O O Hf O Hf O Hf O O O Hf O O Hf O O Hf O Hf O O O Hf O O O O O O O O O O O O O Nb Th O O Nb O Nb O Th Nb O Nb O O Nb O", "tags": "011101101001001000001100111100000101100011010011010001100011010011011000122121121211212112122221111211222212211222212111211221121211122122112122111111111111111111111111111", "positions_angstrom": [[3.617, 1.126, 7.546], [0.626, 0.306, 11.4], [8.609, 1.042, 12.118], [8.362, 1.192, 10.51], [2.63, 7.328, 5.72], [6.732, 4.78, 11.198], [3.456, 1.121, 11.53], [6.095, 4.151, 5.957], [6.332, 8.535, 12.619], [1.507, 3.139, 6.343], [9.418, 0.23, 6.174], [1.87, 8.212, 10.107], [2.141, 4.634, 6.104], [0.182, 6.115, 6.166], [6.154, 3.409, 10.442], [10.441, 2.784, 6.01], [6.279, 2.517, 6.147], [1.749, 6.162, 6.496], [7.219, 9.412, 7.025], [8.988, 1.961, 8.097], [4.819, 0.248, 11.697], [10.212, 1.196, 12.401], [2.459, 2.173, 5.446], [8.832, 9.543, 7.126], [3.501, 4.793, 13.371], [4.378, 8.266, 11.119], [8.212, 7.793, 10.846], [1.727, 7.743, 12.682], [9.32, 8.074, 6.73], [2.61, 7.685, 8.815], [4.846, 8.746, 6.487], [6.202, 2.205, 7.746], [6.778, 5.261, 6.947], [7.926, 8.473, 12.324], [9.443, 6.507, 7.102], [0.389, 0.963, 9.922], [7.847, 2.166, 12.982], [1.699, 2.822, 7.938], [9.465, 6.393, 8.733], [7.808, 2.2, 5.695], [0.881, 7.914, 11.32], [5.863, 6.102, 10.773], [3.26, 8.761, 6.263], [10.492, 6.597, 11.094], [5.09, 1.649, 5.43], [9.194, 1.832, 6.472], [3.144, 1.623, 10.039], [4.933, 9.226, 12.274], [9.324, 9.931, 8.625], [8.271, 5.129, 10.74], [3.969, 6.852, 9.129], [2.619, 8.9, 7.741], [6.53, 4.688, 8.447], [0.038, 9.289, 11.457], [3.059, 3.303, 13.772], [3.077, 2.262, 8.574], [6.088, 8.315, 7.393], [6.265, 6.781, 6.902], [9.066, 6.48, 10.319], [2.157, 0.196, 11.864], [3.602, 1.123, 5.916], [3.489, 2.316, 12.58], [8.343, 5.433, 6.603], [1.749, 6.509, 8.103], [8.213, 10.053, 12.525], [8.647, 7.579, 13.433], [5.746, 3.326, 8.824], [9.384, 0.918, 9.279], [5.169, 7.356, 10.053], [5.972, 8.356, 9.026], [3.092, 10.142, 5.413], [4.138, 3.494, 8.674], [10.059, 2.184, 20.328], [1.062, 7.304, 22.128], [1.11, 9.055, 24.083], [2.246, 9.079, 20.433], [2.476, 9.053, 22.608], [4.842, 3.531, 18.701], [4.752, 0.426, 18.645], [7.725, 2.047, 22.627], [1.02, 7.215, 19.961], [6.314, 0.302, 22.138], [1.946, 6.853, 16.75], [8.401, 8.379, 16.352], [10.317, 3.798, 23.719], [5.526, -0.157, 15.892], [9.169, 9.051, 24.149], [0.887, 3.711, 20.004], [8.725, 5.602, 16.513], [8.836, 3.796, 22.34], [7.97, 7.328, 18.699], [7.725, 5.548, 22.626], [3.912, 9.052, 24.143], [9.171, 5.551, 24.148], [2.476, 2.052, 22.606], [1.962, 0.226, 18.433], [6.321, 7.412, 19.976], [6.174, 7.157, 15.318], [2.599, 8.956, 16.78], [7.728, 9.049, 22.622], [10.278, 9.789, 16.858], [7.194, 2.034, 20.31], [6.355, 2.047, 24.099], [6.309, 3.796, 22.14], [2.475, 5.554, 22.608], [3.591, 7.304, 22.324], [10.275, 8.86, 19.826], [8.84, 7.299, 22.335], [10.315, 7.3, 23.718], [9.018, 5.556, 18.45], [7.488, 5.644, 20.545], [6.311, 7.292, 22.14], [9.17, 2.046, 24.152], [10.317, 0.3, 23.717], [6.356, 5.545, 24.099], [3.578, 9.213, 18.831], [1.06, 3.802, 22.127], [6.286, 4.05, 20.058], [7.27, 9.76, 18.205], [7.596, 4.089, 18.602], [1.112, 2.053, 24.084], [0.728, 0.443, 20.09], [2.353, 5.418, 20.475], [5.058, 3.801, 23.721], [6.354, 9.049, 24.09], [6.337, 8.699, 16.562], [9.447, 0.394, 18.855], [3.593, 0.301, 22.322], [10.085, 3.688, 18.219], [5.058, 7.3, 23.721], [4.996, 9.028, 20.34], [5.044, 5.74, 19.951], [6.306, 0.08, 19.936], [3.589, 3.805, 22.325], [1.111, 5.551, 24.085], [8.683, 2.296, 18.7], [1.064, 0.307, 22.127], [5.06, 0.3, 23.719], [1.056, 5.086, 16.157], [1.057, 1.979, 16.375], [8.842, 0.299, 22.332], [9.29, 6.968, 15.202], [3.913, 2.052, 24.135], [3.912, 5.554, 24.14], [1.423, 3.224, 14.012], [6.727, 4.669, 12.839], [3.992, 9.148, 13.576], [2.071, 2.001, 20.517], [10.327, 5.56, 20.083], [6.515, 3.715, 15.391], [7.222, 1.71, 17.499], [9.096, 2.622, 15.438], [10.633, 7.109, 17.985], [7.547, 9.066, 20.551], [5.22, 7.996, 18.083], [1.336, 0.098, 16.586], [5.281, 1.862, 16.739], [1.697, 10.255, 14.722], [0.677, 7.645, 15.246], [2.342, 8.531, 14.247], [2.206, 3.855, 18.48], [3.563, 5.04, 18.798], [3.856, 2.967, 15.158], [4.955, 5.466, 14.853], [0.325, 3.543, 15.486], [3.711, 5.556, 16.991], [9.046, 9.019, 18.279], [9.466, 4.807, 14.205], [2.667, 7.121, 18.696], [7.982, 3.618, 14.225], [3.182, 7.068, 15.075]]}, "run_times": ["melt and quench of 2 cells with the learned potential PET-MAD, 64 runs (171 atoms): 2,318 to 5,538 s each on 4 vCPUs (AMD EPYC, Intel Xeon).", "r²SCAN relaxation, 128 runs (171 atoms): 137 to 704 s each on 16 vCPUs (AMD EPYC, Intel Xeon).", "HSE06 single point, 4 runs (171 atoms): 494 to 1,164 s each on 16 vCPUs (AMD EPYC, Intel Xeon)."]}